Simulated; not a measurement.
{"series": "Al(hfac)(CH3)* → Al(CH3)* + hfac* (hfac is hexafluoroacetylacetonate, C5HO2F6), on the clean faces of conductors", "what_changes": "the face", "about": "These values are gathered from the members' own records, and the series may have further members that aren't given here. A pair of members is compared in the methods that have both. The methods disagree on it if two put it in opposite orders, each by more than any stated margin, and it's otherwise too close to tell if one is within that margin. Signs are counted likewise. A percentage is null where the mean size is within the margin. Agreement between methods doesn't show that they're right.", "quantities": [{"quantity": "the reaction's energy, in eV", "methods_and_checks": ["Plane-wave PAW DFT. rev-vdW-DF2 made the structures and vibrations, from starts that learned potentials proposed, and r²SCAN+rVV10, optB88-vdW and RPBE are single points on those structures. optB88-vdW is close kin to rev-vdW-DF2, so their agreement shows little, and RPBE has no dispersion, so it binds large fragments too weakly. A star marks what is adsorbed. Each fragment is alone in its cell on a clean face, where a film that grows is crowded and rough. Energies are electronic, with no zero-point energy unless they say so. Against 9 binding energies of H, O and small molecules on Ru, Rh and Ir, derived from measurements, the mean absolute error was 0.33 eV (29% of the mean size) in rev-vdW-DF2, 0.49 (43%) in r²SCAN+rVV10, 0.33 (29%) in optB88-vdW and 0.29 (25%) in RPBE. In rev-vdW-DF2, all of them were too strong. RPBE's error is mostly that of NH₃ and two alkanes, which it binds too weakly or not at all. In rev-vdW-DF2, 7 differences between them of over 0.2 eV (0.61 on average) were 25% off, and 100% had the right sign. So rev-vdW-DF2 missed our pass mark (0.2 eV and 25%, with differences under 50% off and 85% right in sign). Trends between faces are barely tested. No measured case had a halogen, a precursor or a large ligand, or was on Mo or a compound. In all 26 whole reactions that were checked against tabulated enthalpies (of metal halides, carbonyls and RuO₄), all four methods put the way from the gaseous precursor to the film too far uphill, by a mean 1.6 to 1.9 eV a molecule (47% to 57% of the mean size). Their spread doesn't show this error, and how it's shared among the steps is unknown."], "members": [{"member": "Cu(111)", "rev-vdW-DF2": 1.68, "r²SCAN+rVV10": 1.52, "optB88-vdW": 1.76, "RPBE": 1.73}, {"member": "Rh(100)", "rev-vdW-DF2": 0.62, "r²SCAN+rVV10": 0.64, "optB88-vdW": 0.7, "RPBE": 0.41}, {"member": "Rh(111)", "rev-vdW-DF2": 1.12, "r²SCAN+rVV10": 1.19, "optB88-vdW": 1.19, "RPBE": 0.97}, {"member": "Rh(211)", "rev-vdW-DF2": 0.7, "r²SCAN+rVV10": 0.77, "optB88-vdW": 0.73, "RPBE": 0.79}, {"member": "Ru(0001)", "rev-vdW-DF2": 1.01, "r²SCAN+rVV10": 1.08, "optB88-vdW": 1.12, "RPBE": 0.89}, {"member": "η₂-CuAl(001)", "rev-vdW-DF2": 1.19, "r²SCAN+rVV10": 1.56, "optB88-vdW": 1.14, "RPBE": 0.84}, {"member": "θ-CuAl₂(001)", "note": "hfac* moves an atom of the slab by 0.89 Å, so it doesn't simply lie on the face as that was cut.", "rev-vdW-DF2": 0.45, "r²SCAN+rVV10": 0.51, "optB88-vdW": 0.5, "RPBE": 0.34}, {"member": "θ-CuAl₂(101)", "note": "hfac* moves an atom of the slab by 0.81 Å, so it doesn't simply lie on the face as that was cut.", "rev-vdW-DF2": 0.96, "r²SCAN+rVV10": 0.87, "optB88-vdW": 1.09, "RPBE": 1.16}], "agreement": {"margin": 0.05, "all methods but RPBE": {"on_each_member's_sign": {"agree": 8, "disagree": 0}, "on_each_pair's_order": {"agree": 22, "disagree": 0, "too_close_to_tell": 6}}, "all methods": {"on_each_member's_sign": {"agree": 8, "disagree": 0}, "on_each_pair's_order": {"agree": 20, "disagree": 4, "too_close_to_tell": 4}}, "r²SCAN+rVV10 against rev-vdW-DF2": {"on_each_member's_sign": {"agree": 8, "disagree": 0}, "on_each_pair's_order": {"agree": 26, "disagree": 0, "too_close_to_tell": 2}, "mean_difference": 0.0513, "mean_absolute_difference_as_percent_of_the_mean_size": 11.8, "mean_absolute_difference_in_changes_between_members_as_percent_of_their_mean_size": 36.6}, "optB88-vdW against rev-vdW-DF2": {"on_each_member's_sign": {"agree": 8, "disagree": 0}, "on_each_pair's_order": {"agree": 23, "disagree": 0, "too_close_to_tell": 5}, "mean_difference": 0.0625, "mean_absolute_difference_as_percent_of_the_mean_size": 7.8, "mean_absolute_difference_in_changes_between_members_as_percent_of_their_mean_size": 13.8}, "RPBE against rev-vdW-DF2": {"on_each_member's_sign": {"agree": 8, "disagree": 0}, "on_each_pair's_order": {"agree": 22, "disagree": 3, "too_close_to_tell": 3}, "mean_difference": -0.075, "mean_absolute_difference_as_percent_of_the_mean_size": 16.6, "mean_absolute_difference_in_changes_between_members_as_percent_of_their_mean_size": 46.7}}}, {"quantity": "the barrier, as the rise from the reactants to the highest of them, the top and the products, in eV", "methods_and_checks": ["Plane-wave PAW DFT. rev-vdW-DF2 made the structures and vibrations, from starts that learned potentials proposed, and r²SCAN+rVV10, optB88-vdW and RPBE are single points on those structures. optB88-vdW is close kin to rev-vdW-DF2, so their agreement shows little, and RPBE has no dispersion, so it binds large fragments too weakly. A star marks what is adsorbed. Each fragment is alone in its cell on a clean face, where a film that grows is crowded and rough. Energies are electronic, with no zero-point energy unless they say so. Against 15 barriers of small molecules on Ru, Rh, Ir and NiAl, derived from measurements (three are those of functionals that match molecular beams, one of them RPBE), the mean absolute error was 0.41 eV (46% of the mean size) in rev-vdW-DF2, 0.50 (55%) in r²SCAN+rVV10, 0.35 (39%) in optB88-vdW and 0.16 (18%) in RPBE. On average rev-vdW-DF2 put the 7 from the gas 0.56 eV (77%) too low, the 5 splittings on the surface 0.29 eV (31%) too low and the 3 recombinations 0.28 eV (22%) too high. In rev-vdW-DF2, 29 differences between them of over 0.2 eV (0.87 on average) were 58% off, and 86% had the right sign. So rev-vdW-DF2 missed our pass mark (0.2 eV and 25%, with differences under 50% off and 85% right in sign). RPBE met it. Trends between faces are barely tested. No measured case had a halogen, a precursor or a large ligand, or was on Mo or a silicide. In all 26 whole reactions that were checked against tabulated enthalpies (of metal halides, carbonyls and RuO₄), all four methods put the way from the gaseous precursor to the film too far uphill, by a mean 1.6 to 1.9 eV a molecule (47% to 57% of the mean size). Their spread doesn't show this error, and how it's shared among the steps is unknown."], "members": [{"member": "Cu(111)", "rev-vdW-DF2": 1.68, "r²SCAN+rVV10": 1.57, "optB88-vdW": 1.76, "RPBE": 1.73}, {"member": "Rh(100)", "rev-vdW-DF2": 1.11, "r²SCAN+rVV10": 1.21, "optB88-vdW": 1.15, "RPBE": 0.95}, {"member": "Rh(111)", "rev-vdW-DF2": 1.24, "r²SCAN+rVV10": 1.37, "optB88-vdW": 1.29, "RPBE": 1.18}, {"member": "Rh(211)", "rev-vdW-DF2": 1.24, "r²SCAN+rVV10": 1.44, "optB88-vdW": 1.18, "RPBE": 1.05}, {"member": "Ru(0001)", "rev-vdW-DF2": 1.18, "r²SCAN+rVV10": 1.31, "optB88-vdW": 1.26, "RPBE": 1.2}, {"member": "η₂-CuAl(001)", "rev-vdW-DF2": 1.95, "r²SCAN+rVV10": 2.19, "optB88-vdW": 2.0, "RPBE": 1.8}, {"member": "θ-CuAl₂(001)", "note": "hfac* moves an atom of the slab by 0.89 Å, so it doesn't simply lie on the face as that was cut. On a rigid slab the saddle has no imaginary mode, so its lowest one is left out of the rates. ", "rev-vdW-DF2": 1.5, "r²SCAN+rVV10": 1.52, "optB88-vdW": 1.62, "RPBE": 1.35}, {"member": "θ-CuAl₂(101)", "note": "hfac* moves an atom of the slab by 0.81 Å, so it doesn't simply lie on the face as that was cut. On a rigid slab the saddle has no imaginary mode, so its lowest one is left out of the rates.", "rev-vdW-DF2": 1.36, "r²SCAN+rVV10": 1.45, "optB88-vdW": 1.41, "RPBE": 1.26}], "agreement": {"margin": 0.05, "all methods but RPBE": {"on_each_member's_sign": {"agree": 8, "disagree": 0}, "on_each_pair's_order": {"agree": 22, "disagree": 2, "too_close_to_tell": 4}}, "all methods": {"on_each_member's_sign": {"agree": 8, "disagree": 0}, "on_each_pair's_order": {"agree": 22, "disagree": 2, "too_close_to_tell": 4}}, "r²SCAN+rVV10 against rev-vdW-DF2": {"on_each_member's_sign": {"agree": 8, "disagree": 0}, "on_each_pair's_order": {"agree": 25, "disagree": 0, "too_close_to_tell": 3}, "mean_difference": 0.1, "mean_absolute_difference_as_percent_of_the_mean_size": 9.1, "mean_absolute_difference_in_changes_between_members_as_percent_of_their_mean_size": 37.7}, "optB88-vdW against rev-vdW-DF2": {"on_each_member's_sign": {"agree": 8, "disagree": 0}, "on_each_pair's_order": {"agree": 24, "disagree": 1, "too_close_to_tell": 3}, "mean_difference": 0.0512, "mean_absolute_difference_as_percent_of_the_mean_size": 4.7, "mean_absolute_difference_in_changes_between_members_as_percent_of_their_mean_size": 16.7}, "RPBE against rev-vdW-DF2": {"on_each_member's_sign": {"agree": 8, "disagree": 0}, "on_each_pair's_order": {"agree": 25, "disagree": 1, "too_close_to_tell": 2}, "mean_difference": -0.0925, "mean_absolute_difference_as_percent_of_the_mean_size": 7.8, "mean_absolute_difference_in_changes_between_members_as_percent_of_their_mean_size": 31.3}}}]}